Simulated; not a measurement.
{"formula": "TaCl4", "space_group": "Immm", "property": "relaxed structure and ground state", "method": {"name": "revPBE", "program": "dft", "in_general": "The crystal is relaxed with density functional theory in a plane-wave PAW code, using revPBE, a GGA functional, with spin. DFT starts from a learned potential's guess (PET-MAD or PET-OMat) where that lies near the starting structure, and from the starting structure too where the guess goes far. A few collinear magnetic orders are tried wherever a moment survives, and the relaxation keeps the starting symmetry unless such an order lowers it. All this is at 0 K, for perfectly ordered crystals, without zero-point energy, spin–orbit coupling, a Hubbard U or long-range dispersion forces."}, "caution": "Some of these results are doubtful; see the notes after them.", "values": {"volume_Å3_per_atom": 41.45, "density_g_per_cm3": 2.59, "formation_energy_eV_per_atom": -1.288, "band_gap_eV": 1.32, "least_direct_gap_eV": 1.32, "magnetic_order": "none"}, "structure": {"cell": {"a": 6.914, "b": 9.838, "c": 12.188}, "sites": [["Ta", "4e", 0.2186, 0, 0], ["Cl", "4i", 0, 0, 0.1586], ["Cl", "4j", 0.5, 0, 0.1369], ["Cl", "8n", 0.2435, 0.2352, 0]], "relaxed_in": "revPBE", "starting_structure": "a measured one from the Crystallography Open Database", "before_relaxation": {"space_group": "C2/m", "cell": {"a": 11.898, "b": 6.775, "c": 8.145, "beta": 131.53}, "sites": [["Ta", "4g", 0, 0.2203, 0], ["Cl", "4i", 0.2129, 0, 0.1855], ["Cl", "4i", 0.3129, 0, 0.8363], ["Cl", "8j", 0.023, 0.2438, 0.3017]]}}, "measured": ["The calculation began from the structure of COD 8103875 (Zeitschrift für Kristallographie 211, 818, 1996)."], "notes_on_the_results": {"notes": ["Relaxed TaCl₄: space group Immm, 10 atoms in the primitive cell, 41.45 Å³ per atom, 2.59 g/cm³", "The crystal began in space group C2/m with 10 atoms in the primitive cell, and ended within 0.03 Å of this higher symmetry.", "Neighbours: Ta has 6 Cl (2 at 2.32, 2 at 2.45 and 2 at 2.56 Å) and 1 Ta at 3.02 Å [TaCl₆ octahedron, uneven bonds, angles 81 to 104°]. Cl1 has 2 Ta at 2.45 Å (76° apart). Cl2 has 2 Ta at 2.56 Å (99° apart). Cl3 has 1 Ta at 2.32 Å.", "The strongest bonds, judged by their lengths, form chains, and the shortest contact between those is Cl–Cl at 5.21 Å.", "DFT ends in this structure from a learned potential's guess, which lay near the starting structure.", "Formation energy: −1.288 eV per atom, from bcc Ta (space group Im-3m) and Cl₂ molecules.", "Magnetism: no moments survive from a start with parallel spins.", "Band gap (revPBE): 1.32 eV, direct, at Γ. The valence bands are as high at the zone-boundary point k = (0, 0.5, 0.5), to within 0.01 eV. Here k is in the reciprocal axes of the conventional cell."], "on_the_method": {"caveats": ["Its layers, chains or molecules are all but unbound in this functional, so its volume probably depends on where the relaxation stopped."]}}, "run_times": {"this_calculation": ["revPBE single point (10 atoms, 45 k-points, spin-polarised): 7 s on 4 vCPUs (AMD EPYC).", "revPBE relaxation, 2 runs (10 atoms): 6 s (24 k-points, 2 steps) and 33 s (45 k-points, 17 steps) on 4 vCPUs (Intel Xeon).", "revPBE relaxation (10 atoms, 96 k-points, 2 steps): 5 s on 16 vCPUs (AMD EPYC).", "revPBE single point with band energies, 2 runs (10 atoms, 24 k-points): 6 s (bands at 25 k-points) and 11 s (bands at 77 k-points) on 4 vCPUs (Intel Xeon).", "Together these used 5.5 vCPU-minutes."]}}